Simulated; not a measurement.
{"formula": "Y4C7", "space_group": "P2_1/c", "property": "Seebeck coefficient against doping and temperature", "of": {"carriers": "holes"}, "method": {"name": "Boltzmann equation at a constant relaxation time, on r²SCAN's bands with spin–orbit coupling", "program": "The DFT code and BoltzTraP2 26.3.1", "known_error": "In our tests on 18 doped crystals with gaps under 1 eV in r²SCAN, it missed 76 measured coefficients by 24 μV/K in the median, and nine in ten by under 100. Our checks add no k-points between the lines that a note describes, so a value can occasionally be off by several times what they show, above all where many bands cross near an edge, as in a supercell."}, "notes": ["Each mass is that of one parabolic band with as many holes and the same conductivity or Seebeck coefficient. Those are of the holes alone, and count the undoped crystal's own among them.", "The values without an axis are for grains of all orientations side by side. In so low a symmetry the axes are the conductivity's principal ones, which are found anew at each doping and temperature.", "While one sign of carrier conducts, the coefficient depends on how the relaxation time changes with energy, and not on its length. The second set of values has scattering in proportion to the density of states, which in doped crystals missed measurements by more, nearly always falling short, and sometimes had the wrong sign.", "Doping only moves the Fermi level in the static crystal's bands, which is crude at 10²¹ per cm³. Phonon drag and polarons are left out, and whether the crystal can be so doped or so heated isn't calculated.", "The remaining notes are on the crystal's structure and ground state.", "In an intermetallic compound, boride, carbide or silicide of a transition metal, the gap in r²SCAN can be too wide as well as too narrow."], "caution": "Some of these results are doubtful; see the notes after them.", "structure": {"cell": {"a": 3.708, "b": 12.607, "c": 13.778, "beta": 98.74}, "sites": [["Y", "4e", 0.1247, 0.0392, 0.3817], ["Y", "4e", 0.1326, 0.1959, 0.7896], ["Y", "4e", 0.2642, 0.7373, 0.4924], ["Y", "4e", 0.3008, 0.015, 0.1077], ["C", "4e", 0.1674, 0.6405, 0.3243], ["C", "4e", 0.2084, 0.1169, 0.95], ["C", "4e", 0.2456, 0.1101, 0.5484], ["C", "4e", 0.3033, 0.6515, 0.243], ["C", "4e", 0.3749, 0.671, 0.1521], ["C", "4e", 0.4099, 0.5837, 0.7714], ["C", "4e", 0.4147, 0.1043, 0.6396]], "relaxed_in": "r²SCAN", "starting_structure": "a calculated one from the Materials Project"}, "values": {"net_doping_per_cm3": [1e+18, 1e+19, 1e+20, 1e+21], "seebeck_coefficient_microvolt_per_K": {"300 K": [474, 284, 138, 53], "600 K": [614, 421, 239, 104], "900 K": [137, 466, 307, 141]}, "seebeck_coefficient_with_scattering_by_density_of_states_microvolt_per_K": {"300 K": [385, 195, 52, -15], "600 K": [504, 308, 129, 7], "900 K": [284, 374, 196, 40]}, "seebeck_coefficient_by_axis_microvolt_per_K": {"best conducting": {"300 K": [470, 278, 126, 70], "600 K": [592, 397, 213, 125], "900 K": [23, 477, 334, 160]}, "second": {"300 K": [456, 266, 166, 29], "600 K": [650, 458, 271, 71], "900 K": [255, 452, 277, 111]}, "third": {"300 K": [509, 319, 131, 57], "600 K": [608, 415, 238, 109], "900 K": [182, 471, 309, 145]}}, "conductivity_over_relaxation_time_1e18_per_ohm_m_s": {"300 K": [0.037, 0.37, 3.2, 20], "600 K": [0.027, 0.27, 2.5, 17], "900 K": [0.061, 0.2, 1.8, 13]}, "conductivity_over_relaxation_time_by_axis_1e18_per_ohm_m_s": {"best conducting": {"300 K": [0.052, 0.5, 4.2, 23], "600 K": [0.034, 0.33, 2.9, 20], "900 K": [0.078, 0.21, 2.0, 17]}, "second": {"300 K": [0.036, 0.34, 2.7, 19], "600 K": [0.025, 0.25, 2.4, 15], "900 K": [0.057, 0.21, 1.9, 12]}, "third": {"300 K": [0.025, 0.25, 2.6, 17], "600 K": [0.023, 0.23, 2.1, 14], "900 K": [0.049, 0.16, 1.5, 11]}}, "undoped_seebeck_coefficient_microvolt_per_K": {"600 K": 8, "900 K": -54}, "undoped_seebeck_coefficient_with_scattering_by_density_of_states_microvolt_per_K": {"600 K": 390, "900 K": 162}, "undoped_seebeck_coefficient_by_axis_microvolt_per_K": {"best conducting": {"600 K": -244, "900 K": -173}, "second": {"600 K": 299, "900 K": 88}, "third": {"600 K": 67, "900 K": -5}}, "undoped_conductivity_over_relaxation_time_1e18_per_ohm_m_s": {"600 K": 0.0021, "900 K": 0.059}, "undoped_conductivity_over_relaxation_time_by_axis_1e18_per_ohm_m_s": {"best conducting": {"600 K": 0.0027, "900 K": 0.08}, "second": {"600 K": 0.002, "900 K": 0.051}, "third": {"600 K": 0.0017, "900 K": 0.047}}, "undoped_carriers_of_each_sign_per_cm3": {"600 K": 4.1e+16, "900 K": 1.5e+18}, "fermi_level_below_the_valence_band_top_eV": {"300 K": [-0.07, -0.01, 0.08, 0.23], "600 K": [-0.22, -0.1, 0.02, 0.2], "900 K": [-0.36, -0.24, -0.06, 0.15]}, "conductivity_mass_in_electron_masses": {"300 K": [0.75, 0.77, 0.89, 1.4], "600 K": [1.0, 1.1, 1.1, 1.7], "900 K": [1.5, 1.5, 1.6, 2.1]}, "seebeck_mass_in_electron_masses": {"300 K": [0.86, 0.9, 1.2, 1.8], "600 K": [1.3, 1.3, 1.4, 1.9], "900 K": [1.6, 1.6, 1.7, 1.9]}, "highest_power_factor_over_relaxation_time_1e10_W_per_m_K2_s": {"300 K": 7.0, "600 K": 19, "900 K": 27}, "doping_at_that_power_factor_per_cm3": {"300 K": 3e+20, "600 K": 5e+20, "900 K": 7e+20}, "seebeck_coefficient_at_that_power_factor_microvolt_per_K": {"300 K": 96, "600 K": 136, "900 K": 166}, "with_a_coefficient_of_at_least_100_microvolt_per_K": {"highest_power_factor_over_relaxation_time_1e10_W_per_m_K2_s": {"300 K": 7.0}, "doping_at_that_power_factor_per_cm3": {"300 K": 2e+20}, "seebeck_coefficient_at_that_power_factor_microvolt_per_K": {"300 K": 101}}, "gap_of_these_bands_eV": 0.84}, "ground_state": {"method": "r²SCAN", "program": "dft", "energy_above_hull_meV_per_atom": 0, "magnetic_order": "none"}, "notes_on_the_results": {"notes": ["The undoped crystal's own electrons and holes change the coefficient by 10 μV/K or more up to 10¹⁹ per cm³ at 900 K, and the second set's often at heavier doping and lower temperature too. Those values hang on the gap, and on giving electrons and holes the same relaxation time. r²SCAN usually makes a gap too narrow. HSE06 gives these bands a gap of 1.19 eV.", "The bands have a gap of 0.84 eV, against a gap of 0.84 eV without spin–orbit coupling.", "The sums count the calculated bands' states within 1.2 eV of the band edges, with BoltzTraP2's limit on the Fermi function's argument (fd._FD_XMAX) set to 60. For the second set, our script finds the mean squared velocity at each energy in bins of 0.005 meV, on up to eight randomly shifted k-meshes.", "BoltzTraP2 interpolated the bands from 1,413 k-points that symmetry leaves distinct, and misses further points near the edges by about 3 meV. The crystal's lattice planes lie up to 13.6 Å apart, so each k-point near a band edge was put on a line of 16 across the zone, at right angles to those planes. As a check, the sums were repeated with lines of half as many, and with a Fourier series that is smoother from one line to the next, each time with other random shifts. That changes the given tables of Seebeck coefficients and conductivities by 4% or less, with a coefficient's size taken as at least 86 μV/K and at most 500.", "The undoped values hang on the gap, and the coefficient above all on the assumption that electrons and holes have the same relaxation time. At 900 K the two sets disagree even in its sign, so the bands alone don't settle it. At 600 K they hold only for a perfect crystal, since a real one's defects can outnumber so few carriers. At 300 K so few carriers cross the gap that they aren't given.", "The highest power factor is sought among the dopings of 10¹⁷ to 10²¹ per cm³ that give the coefficient the carriers' own sign, and leave the Fermi level within 0.5 eV of the gap. At 300 K its coefficient is under 100 μV/K in size, so the carriers' own conduction of heat would leave a poor thermoelectric."]}, "run_times": {"this_property": ["r²SCAN+SOC single point with band energies, 12 runs (44 atoms, 32 k-points): from 91 s (bands at 28 k-points) to 7.0 min (bands at 135 k-points) on 16 vCPUs, summing to 43 min.", "r²SCAN+SOC single point with band energies, 2 runs (44 atoms, 32 k-points): 4 s (bands at 24 k-points) and 6 s (bands at 68 k-points) on one H100 GPU.", "BoltzTraP2, band interpolation and Boltzmann transport, 3 runs (44 atoms, 24 bands): from 32 s to 53 s (both of those: 1,413 irreducible k-points) on 4 vCPUs, summing to 2.0 min.", "Together these used 12 vCPU-hours and 11 s of an H100."]}}